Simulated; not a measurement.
{"material": "amorphous Ta₅₈Ge₃₀Zr₁₂ oxide", "nominal_atomic_percent": {"Ge": 9.12, "O": 69.6, "Ta": 17.63, "Zr": 3.65}, "how_its_cells_were_made": "The learned potential PET-MAD-S 1.6 cooled 6 melts of about 102 atoms (starting temperature 4100 to 4300 K) at 89 to 95 K/ps, with its pressure corrected to DFT's, to 45% of their starting temperature, and then to 300 K in a few ps. VASP, in r²SCAN+rVV10 without spin, then relaxed each glass's atoms and volume at 0 K. Springs kept the hot anions from pairing. So fast a quench leaves more disorder than a real glass has, and the composition may really crystallise or unmix.", "cell": "Number 5 of 6. One cell's values scatter about the glass's.", "atoms_in_the_cell": {"Ge": 10, "O": 71, "Ta": 18, "Zr": 3}, "structure": {"method": "A learned potential's quench, last relaxed in r²SCAN+rVV10 by our DFT code.", "cubic_cell_side_angstrom": 11.487, "positions_angstrom": {"Ge": [[4.52, 10.54, 3.7], [8.33, 10.64, 1.47], [6.03, 7.71, 3.46], [11.03, 1.66, 9.85], [10.42, 2.71, 4.61], [11.44, 11.19, 0.68], [1.91, 6.78, 1.0], [1.42, 3.76, 10.49], [10.82, 5.36, 6.8], [6.62, 1.73, 7.07]], "O": [[0.33, 6.72, 7.13], [6.12, 9.74, 9.98], [4.78, 2.32, 0.9], [11.49, 4.41, 5.51], [8.59, 10.44, 3.17], [7.09, 1.19, 3.79], [7.4, 10.18, 5.69], [8.07, 1.5, 6.16], [7.44, 4.87, 2.78], [8.29, 4.62, 11.33], [7.63, 7.2, 4.06], [5.63, 7.89, 5.4], [3.25, 10.19, 9.61], [0.6, 8.94, 4.85], [8.11, 8.75, 8.11], [5.53, 4.82, 0.69], [3.2, 5.74, 0.49], [6.88, 4.71, 5.63], [1.74, 7.55, 10.91], [0.41, 5.96, 1.38], [10.99, 8.59, 2.31], [7.21, 0.48, 1.09], [4.99, 3.55, 3.11], [2.24, 5.82, 4.96], [4.97, 0.58, 10.54], [11.27, 4.4, 10.85], [9.54, 2.56, 9.86], [4.91, 10.1, 0.84], [10.1, 6.0, 3.72], [4.49, 11.09, 5.33], [10.94, 2.04, 6.22], [2.57, 4.34, 2.73], [6.72, 6.9, 7.49], [4.54, 5.39, 6.53], [7.85, 5.15, 8.71], [2.12, 7.91, 2.29], [8.92, 3.65, 4.48], [0.78, 10.1, 11.07], [9.72, 6.56, 9.67], [2.49, 3.25, 0.27], [7.64, 9.25, 0.76], [6.36, 3.19, 8.0], [10.88, 0.37, 8.69], [2.61, 2.79, 5.27], [2.66, 7.65, 8.63], [9.27, 6.04, 6.25], [10.45, 4.38, 8.16], [3.13, 8.19, 6.0], [0.8, 9.54, 8.17], [2.88, 9.96, 3.57], [1.56, 0.1, 6.23], [4.44, 7.69, 10.87], [4.54, 0.46, 2.68], [9.76, 10.86, 0.53], [5.22, 9.55, 7.61], [4.93, 5.53, 9.08], [0.68, 10.99, 2.25], [5.39, 2.14, 5.81], [6.24, 7.29, 1.67], [7.06, 7.11, 10.67], [5.78, 9.43, 3.26], [4.62, 6.6, 3.55], [10.03, 10.88, 5.91], [6.51, 0.4, 8.16], [1.01, 2.5, 9.33], [9.84, 1.19, 3.97], [8.89, 6.75, 1.18], [0.25, 3.06, 3.5], [2.22, 5.0, 9.57], [0.07, 1.29, 0.0], [3.87, 0.77, 7.93]], "Ta": [[11.28, 0.34, 6.83], [5.35, 0.53, 0.92], [8.05, 7.1, 9.09], [10.42, 6.85, 2.13], [3.91, 6.65, 5.31], [6.66, 8.86, 6.76], [8.39, 5.56, 4.65], [6.12, 5.02, 7.65], [9.63, 4.49, 9.92], [3.97, 3.94, 1.41], [1.18, 9.36, 3.13], [3.44, 6.43, 9.86], [8.43, 0.12, 4.69], [4.99, 11.05, 8.97], [1.77, 9.18, 9.75], [7.2, 5.62, 1.06], [5.94, 8.73, 0.03], [1.67, 4.05, 4.34]], "Zr": [[1.29, 8.31, 6.65], [6.47, 3.02, 4.21], [3.41, 1.05, 6.08]]}}, "density": {"method": "The volume that VASP's r²SCAN+rVV10 gave after the learned potential's quench.", "known_error": "It was 4% from the measured density (root mean square) in 45 oxide glasses and dense films.", "g_per_cm3": 5.91}, "thermal_conductivity": {"method": "Calculated by the harmonic theory of Allen and Feldman, in r²SCAN+rVV10 without spin, by our plane-wave PAW DFT code. That relaxed the cell's atoms again at its volume, to 0.003 eV/Å, and found its force constants by perturbation theory, at 500 eV and Γ. They were interpolated to 4×4×4 wavevectors, with the long-ranged forces of the Born charges. A mode's diffusivity sums its couplings to the others by the heat flux, and we gave that sum's delta function a Gaussian's standard deviation of 1.1 meV, which is four spacings of the lower half of the modes. The modes have Bose–Einstein statistics, and the structure is frozen at every temperature. Anharmonicity, the long free paths of sound waves, any electrons' heat and a film's interfaces are left out.", "known_error": "It usually reads low, and it failed its check on films. For about 55 bulk oxide glasses at room temperature, it gave a median 0.8 of the measured value, and 0.65 to 1.1 for eight in ten. About a quarter of those were measured as diffusivities, which we multiplied by our own heat capacities. For 19 oxide and nitride films the median was 0.8 too, but that range was 0.5 to 1.6, and it predicted the changes between one laboratory's films no better than assuming none. In–Zn and In–Ga–Zn oxides read 0.45 to 0.75, and no oxide of Hf or Zr could be checked. Other temperatures are nearly unchecked, and the cold values can be much lower still, as Si₃N₄'s was at 100 K.", "cautions": ["Some of these results are doubtful; see the notes after them."], "at_300_k_w_per_m_k": 0.594, "along_x_y_and_z_at_300_k_w_per_m_k": [0.642, 0.569, 0.572], "by_temperature_w_per_m_k": {"100 K": 0.344, "150 K": 0.442, "200 K": 0.508, "250 K": 0.557, "300 K": 0.594, "400 K": 0.645, "500 K": 0.675, "600 K": 0.694}, "notes_on_the_results": {"cautions": ["In this cell, some interpolated modes away from Γ are imaginary, and are left out."]}}, "dielectric_response": {"method": "Perturbation theory in r²SCAN+rVV10 by our DFT code, on a shifted 2×2×2 mesh, with the ions' part from the harmonic modes at Γ. One soft mode can dominate that part in a cell.", "known_error": "These weren't themselves checked against measurements. In 356 oxide cells both constants were a median 2% above those of a method in VASP, whose static constant erred by about 25% against measured oxides. That one was 1.6 to 1.8 times too high for five of nine films with much La or Zr, and only 0.4 to 0.6 of the four highest measured constants, those of Nb₂O₅, SrTa₂O₆, LaLuO₃ and a bismuth borate.", "electronic_dielectric_constant": 3.61, "static_dielectric_constant": 13.6, "mean_born_charges_e": {"Ge": 3.92, "O": -2.23, "Ta": 5.79, "Zr": 4.96}}, "run_times": ["r²SCAN+rVV10 relaxation, perturbation theory with a field and Allen–Feldman sums in our DFT code (102 atoms): 1,020 s on 16 vCPUs (AMD EPYC)."]}